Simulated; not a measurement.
{"formula": "Y2B3C", "space_group": "Pmm2", "property": "orbital make-up of the electronic states", "method": {"name": "r²SCAN, with Löwdin's projections of the states", "program": "our DFT code", "known_error": "In our tests on 61 crystals, our DFT code and VASP agreed within 0.05 eV on a centre and 1 point on a share nine times in ten, but another choice of orbitals often changes a share by 10 to 60% of itself, and typically moves a centre by 0.1 eV, or by 0.3 for an early metal's d and 0.7 for a metal's p."}, "notes": ["Our DFT code projects the states on free atoms' orbitals, made orthogonal by Löwdin's method, and our own script averages over energy, so counts and shares are approximate.", "A shell's centre is the mean energy of the middle 80% of its filled states, over all its element's atoms, and its marks are the means around their 10% and 90% points. Its count includes its share of the bonds, so a formally empty shell has one too.", "Energies are from the Fermi level, and states are counted down to −17 eV. A shell may have gaps between its marks, so its centre is a mean and needn't be a level. Weight in a distant band can pull a mark far out, and the centre too.", "Densities of states are of both spins, and are converged to about 5%, except beside narrow peaks and in dips. Those at the Fermi level are averaged over about 0.1 eV, so beside a steep edge they take in its tail.", "The rest of the states lies in shells that aren't named, such as most elements' outer s, or in no orbital, as between the atoms. Most metals' empty p shells aren't projected on, so their neighbours' counts and shares take in part of that weight.", "The d shell of Y is wide enough to take in part of the neighbours' states, so its weight in the filled states and at the Fermi level can be too high."], "structure": {"cell": {"a": 3.17, "b": 3.916, "c": 5.486}, "sites": [["Y", "1a", 0, 0, 0], ["Y", "1c", 0.5, 0, 0.4911], ["B", "1b", 0, 0.5, 0.3253], ["B", "1b", 0, 0.5, 0.668], ["B", "1d", 0.5, 0.5, 0.8352], ["C", "1d", 0.5, 0.5, 0.1563]], "relaxed_in": "r²SCAN", "starting_structure": "a calculated one from the Alexandria database"}, "values": {"filled_shells": {"Y 4d": {"electrons_per_atom": 2.1, "centre_eV": -3.04, "lower_mark_eV": -9.5, "upper_mark_eV": -0.4}, "B 2p": {"electrons_per_atom": 2.4, "centre_eV": -3.81, "lower_mark_eV": -8.9, "upper_mark_eV": -1.3}, "C 2p": {"electrons_per_atom": 3.2, "centre_eV": -4.64, "lower_mark_eV": -8.2, "upper_mark_eV": -2.2}}, "states_at_the_fermi_level_per_eV_per_atom": 0.22, "mean_states_per_eV_per_atom_in_ranges_from_the_fermi_level": {"−1.5 to 0 eV": 0.32, "−0.3 to 0 eV": 0.23, "0 to 0.3 eV": 0.2, "0 to 1.5 eV": 0.13}, "shares_at_the_fermi_level_percent": {"Y 4d": 71, "B 2p": 18, "C 2p": 4, "the rest": 7}, "states_at_the_fermi_level_per_eV_per_atom_of_its_element": {"Y 4d": 0.46, "B 2p": 0.08, "C 2p": 0.055}}, "ground_state": {"method": "r²SCAN", "program": "our DFT code", "energy_above_hull_meV_per_atom": 123, "magnetic_order": "none"}, "repeats": [{"of": "the analysis of the shells", "report": ["Our own script projected VASP's r²SCAN states of our DFT code's structure on free atoms' orbitals, made orthogonal by Löwdin's method, so counts and shares are approximate.", "Filled states per atom, of the shells that this analysis covers, with their centre, and in brackets their mean energies around the 10% and the 90% mark: Y 4d, 2.0 electrons at −3.04 eV (−9.57 to −0.42); B 2p, 2.3 electrons at −3.79 eV (−8.87 to −1.24); C 2p, 3.1 electrons at −4.63 eV (−8.22 to −2.13).", "Energies are from the Fermi level, and states are counted down to −17 eV. A shell may have gaps between its marks, and a little weight in a distant band can pull either one far out. The d shell of Y is wide enough to take in part of its neighbours' states, so its count can be too high."]}, {"of": "the analysis of the Fermi level", "report": ["Our own script projected VASP's r²SCAN states of our DFT code's structure on free atoms' orbitals, made orthogonal by Löwdin's method, so counts and shares are approximate.", "States at the Fermi level, per eV and per atom of each element: Y 4d 0.459, B 2p 0.083 and C 2p 0.058. So the states there are 69% Y 4d, 19% B 2p, 4% C 2p and 8% in other orbitals. The d shell of Y is wide enough to take in part of its neighbours' states, so its share can be too high.", "All the states, of both spins, per eV and atom: 0.220 at the Fermi level. Below it they average 0.233 over 0.3 eV and 0.322 over 1.5 eV, and above it 0.201 and 0.133.", "Within 1.5 eV of the Fermi level, and averaged over about 0.1 eV, that density is highest (0.52) at −1.40 eV, and stays above half of that from −1.63 to −0.48 eV, which reaches beyond those 1.5 eV. It is lowest (0.080) at +1.05 eV."]}], "notes_on_the_results": {"notes": ["Within 1.5 eV of the Fermi level the density of states, per eV and atom and averaged over about 0.1 eV, is highest (0.51) at −1.40 eV. It stays above half of that from −1.63 to −0.48 eV, which reaches beyond those 1.5 eV. Within 1.5 eV of the Fermi level it is lowest (0.080) at +1.05 eV."]}, "run_times": {"this_property": ["Our DFT code, r²SCAN single point with density of states (6 atoms, 693 k-points, 4,284-point k-mesh for the density of states): 15 s on 16 vCPUs (Intel Xeon)."]}}